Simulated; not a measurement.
{"formula": "Ba3SrGa", "space_group": "C2/m", "property": "electric field gradients and quadrupole couplings", "method": {"name": "r²SCAN", "program": "dft", "known_error": "In our tests on 74 crystals, none a known magnet or with a U, 83 quadrupole couplings lay typically 10% from the measured ones, but small ones can be far off, and in four salts with nearly degenerate d orbitals Fe's Mössbauer splittings were mostly 1.6 to 3 times too large."}, "notes": ["The gradients are for atoms at rest. Vzz is the tensor's principal value of largest size. A coupling is the size of eQVzz/h, for the isotope's tabulated quadrupole moment Q (Stone, IAEA, INDC(NDS)-0833, 2021). A site's number counts its element's sites in the structure's order."], "caution": "Some of these results are doubtful; see the notes after them.", "values": {"sites": {"Ba1": {"Vzz_1e21_V_per_m2": -7.28, "asymmetry": 0.17, "isotope": "137Ba", "quadrupole_coupling_size_MHz": 41.5, "highest_NQR_line_MHz": 20.9}, "Ba2": {"Vzz_1e21_V_per_m2": -5.35, "asymmetry": 0.23, "isotope": "137Ba", "quadrupole_coupling_size_MHz": 30.5, "highest_NQR_line_MHz": 15.4}, "Sr": {"Vzz_1e21_V_per_m2": -3.35, "asymmetry": 0.96, "isotope": "87Sr", "quadrupole_coupling_size_MHz": 24.7, "highest_NQR_line_MHz": 3.79}, "Ga": {"Vzz_1e21_V_per_m2": -3.26, "asymmetry": 0.28, "Vzz_axis": "along c", "isotope": "69Ga", "quadrupole_coupling_size_MHz": 13.5, "highest_NQR_line_MHz": 6.84}}}, "structure": {"cell": {"a": 14.239, "b": 10.717, "c": 9.644, "beta": 133.24}, "sites": [["Ba", "4i", 0.0578, 0, 0.2546], ["Ba", "8j", 0.2475, 0.1971, 0.7983], ["Sr", "4i", 0.4545, 0, 0.6462], ["Ga", "4i", 0.2481, 0, 0.1329]], "relaxed_in": "r²SCAN", "starting_structure": "a calculated one from the Alexandria database"}, "ground_state": {"method": "r²SCAN", "program": "dft", "energy_above_hull_meV_per_atom": 49, "magnetic_order": "antiferromagnetic"}, "notes_on_the_results": {"notes": ["The run for the nuclei lost most of the crystal's weak moments, so its values aren't those of the magnetic state.", "By Löwdin's projections, Ga's p orbital along the axis of Vzz holds 0.94 electrons, and the two across it 0.82 each on average. These counts move charge from anions to cations, so they compare only between sites with like neighbours, and to about 0.03 electron. In our tests an imbalance of under 0.2 electron followed the gradient poorly.", "At Ba1, Ba2 and Sr, a coarser mesh of k-points may change the gradient by up to a quarter, or by 0.04 × 10²¹ V/m² where it is small.", "Where the asymmetry is near 1, Vzz's sign and axis say little.", "The remaining notes are on the crystal's structure and ground state.", "Only some starts reach its moments, and DFT often gives such a metal moments that the real one lacks, so this one's may not be real."]}, "run_times": {"this_property": ["r²SCAN single point with electric field gradients, 2 runs (20 atoms, spin-polarised): 5.0 min (90 k-points) and 11 min (200 k-points) on 16 vCPUs.", "r²SCAN single point, 2 runs (20 atoms, 90 k-points, spin-polarised): 12 to 23 min each on 16 vCPUs (Intel Xeon).", "Together these used 14 vCPU-hours."]}}